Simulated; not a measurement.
{"formula": "RbOsV2O8", "space_group": "P-1", "property": "band gap", "method": {"name": "HSE06, without phonons or spin–orbit coupling", "program": "dft", "known_error": "In our one test on a magnet of a 4d or 5d metal HSE06's gap was about 2 eV wider than the measured one, and in 44 magnetic insulators of 3d metals it missed by 0.7 eV on average."}, "notes": ["Whether the gap is direct is judged in the zone of the magnetic cell, which is twice as large as the crystal's primitive cell and folds its bands.", "Spin–orbit coupling, which is left out, may change this gap.", "The remaining notes are on the crystal's structure and ground state.", "The crystal's structure is within 0.1 Å of space group C2/m.", "The magnetic orders were compared without spin–orbit coupling, which is strong on Os, and can change which is lowest.", "r²SCAN can choose the wrong magnetic order, or give one to a crystal that really has none."], "values": {"band_gap_eV": 1.97, "gap_type": "indirect", "least_direct_gap_eV": 2.04, "band_gap_with_spin_orbit_eV": null}, "structure": {"cell": {"a": 5.257, "b": 5.269, "c": 8.04, "alpha": 86.67, "beta": 86.69, "gamma": 64.24}, "sites": [["Rb", "1a", 0, 0, 0], ["Os", "1b", 0, 0, 0.5], ["V", "2i", 0.3665, 0.3686, 0.3026], ["O", "2i", 0.2119, 0.2138, 0.4441], ["O", "2i", 0.2195, 0.7343, 0.3329], ["O", "2i", 0.2665, 0.7885, 0.6683], ["O", "2i", 0.3175, 0.3234, 0.1123]], "relaxed_in": "r²SCAN", "starting_structure": "a calculated one from the Alexandria database"}, "ground_state": {"method": "r²SCAN", "program": "dft", "energy_above_hull_meV_per_atom": 4, "band_gap_eV": 0.84, "band_gap_with_spin_orbit_eV": 0.75, "magnetic_order": "antiferromagnetic"}, "notes_on_the_results": {"notes": ["HSE06 with spin–orbit coupling isn't set up here for magnets. The change that the coupling makes in r²SCAN would leave a gap of 1.89 eV, but what it does to this partly filled shell there needn't hold in HSE06.", "The remaining notes are on the crystal's structure and ground state.", "The crystal's relaxation began in space group P-3m1 with 12 atoms in the primitive cell, and didn't keep that symmetry."]}, "run_times": {"this_property": ["HSE06 single point with band energies (24 atoms, 24 k-points, bands at 6 k-points, spin-polarised): 1.8 min on 16 vCPUs (Intel Xeon).", "PBEsol+U single point (24 atoms, 12 k-points, spin-polarised): 25 s on 4 vCPUs (Intel Xeon).", "PBEsol+U single point (24 atoms, 12 k-points, spin-polarised): 10 s on 16 vCPUs (Intel Xeon).", "HSE06 single point with band energies, 2 runs (24 atoms, 24 k-points, bands at 6 k-points, spin-polarised): 20 to 25 min each on 16 vCPUs (Intel Xeon).", "PBEsol+U search for the lowest filling of the orbitals (24 atoms, 12 k-points, spin-polarised, light settings): 14 s on 4 vCPUs (Intel Xeon).", "Together these used 13 vCPU-hours."]}}